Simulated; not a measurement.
{"material": "amorphous B₀.₉Zn₀.₁O₁.₄₅ on Si", "family": "amorphous insulators on silicon, germanium and other cubic channels", "design": {"channel": "Si", "host": "B", "guest": "Zn", "share": 0.1, "nitrogen": 0}, "what": "one periodic stack of amorphous B₀.₉Zn₀.₁O₁.₄₅ and Si(001), with two interfaces", "formula": "Zn6B54O103Si88", "method": "A stack is periodic, with two abrupt interfaces on Si(001), and has no native oxide, interlayer, hydrogen or fixed charge. The insulator has just enough extra anions to take the electrons of the faces' cut bonds. The insulator was melted and quenched between the faces by the learned potential PET-MAD, with every mass set to 25 u, under restraints that keep the channel whole, its back bonds free of anions, the anions apart and the film unpolarised. Then r²SCAN relaxed it for up to about eight steps at one k-point, with the channel's inner planes held, and lined up the two sides by the potentials at their atoms. The insulator's edges are medians over 6 cells of the glass alone, which PET-MAD quenched and r²SCAN relaxed. They are from PBE0 with 1/ε∞ of exact exchange, in one snapshot of PET-MAD's zero-point and 300 K vibrations. The channel's edges are HSE06's at r²SCAN's lattice, with the valence edge raised as spin–orbit coupling raises r²SCAN's. The code is our DFT code, but for the channel's lattice and spin–orbit shift and the glass's ε∞, which are VASP's.", "check_against_measurements": {"summary": "This method failed its check, against internal photoemission from one group on 12 channels and photoemission from seven groups on silicon. Between channels, a change in the insulator's conduction edge over the channel's valence edge was 0.68 eV off (root mean square), where 0.5 was allowed and predicting no change gives 0.70. A change of insulator was 0.69 eV off for electrons, against 0.64, and 0.87 for holes, against 0.92. Without silica, both were about twice as far off as predicting no change. Against internal photoemission, the conduction edges of insulators other than silica lay 0.5 eV too low on silicon, on average, and 0.5 eV too high on germanium. Barriers for holes were 0.7 eV too high on average, and Al₂O₃'s and HfO₂'s on silicon 0.9 to 2.3 eV too high. Nine of the alloy channels weren't compared, SiGe among them. The channel's gap, which the barrier for electrons subtracts, is unchecked, as are the density, the permittivity and the bonds.", "properties": {}}, "caveats": ["The potential feels no long-range field, and it sets where the ions near the interface end up, and so the interface's dipole. Melting eight pairs again in r²SCAN moved their mean barriers by up to 0.7 eV, and the standard errors leave that out.", "A stack has a gap if r²SCAN gives it over 0.3 eV at its one k-point. The others are averaged in, and the mean is unsound if they are the majority.", "By our own rule, a cell is partly crystallised if its cations' strongest Bragg peak is over half a perfect crystal's. Glassy ones have 0.15 to 0.4 of it, and some lie between.", "The hybrid's gaps of these glasses can miss those of real films by about 2 eV either way. Silica's is 9.9 eV against a measured 8.9 (Afanas'ev and Stesmans, 2000)."], "this_stack": {"electron_barrier_ev": 2.952, "hole_barrier_ev": 5.244, "r2scan_gap_at_one_k_point_ev": 1.311}, "mean_of_all_stacks": {"electron_barrier_ev": 3.129, "hole_barrier_ev": 5.066, "percent_with_a_gap": 90.0}, "partly_crystallised": false, "strongest_bragg_peak_of_the_cations": 0.135, "mean_atom_of_the_channel_faces": {"bonds_to_insulator_anions": 2.0, "bonds_to_insulator_cations": 0.0, "bonds_along_the_face": 0.0, "share_with_under_four_bonds": 0.0}, "largest_force_left_ev_angstrom": 0.116, "quench_ps": 13.8, "structure_from_learned_potential": {"lattice_angstrom": [[10.88, 0.0, 0.0], [0.0, 10.88, 0.0], [0.0, 0.0, 33.684]], "sites_fractional": [["Si", 0.0211, 0.0039, 0.4022], ["Si", 0.2728, 0.279, 0.4059], ["Si", 0.9891, 0.4953, 0.4085], ["Si", 0.2851, 0.7797, 0.4034], ["Si", 0.4838, 0.9881, 0.3998], ["Si", 0.7538, 0.2525, 0.3999], ["Si", 0.4879, 0.4778, 0.4046], ["Si", 0.744, 0.7566, 0.4012], ["Si", 0.1201, 0.3762, 0.3667], ["Si", 0.3689, 0.1305, 0.3637], ["Si", 0.1327, 0.8691, 0.3623], ["Si", 0.3799, 0.6245, 0.3658], ["Si", 0.6208, 0.371, 0.3615], ["Si", 0.8704, 0.1098, 0.364], ["Si", 0.6227, 0.878, 0.3605], ["Si", 0.8681, 0.618, 0.3652], ["Si", 0.9991, 0.2465, 0.3253], ["Si", 0.2492, 0.0025, 0.3226], ["Si", 0.9972, 0.745, 0.3246], ["Si", 0.2472, 0.501, 0.3253], ["Si", 0.4967, 0.2468, 0.3222], ["Si", 0.7486, 0.9972, 0.3213], ["Si", 0.499, 0.7469, 0.3228], ["Si", 0.7472, 0.4983, 0.3228], ["Si", 0.125, 0.125, 0.2826], ["Si", 0.375, 0.375, 0.2826], ["Si", 0.125, 0.625, 0.2826], ["Si", 0.375, 0.875, 0.2826], ["Si", 0.625, 0.125, 0.2826], ["Si", 0.875, 0.375, 0.2826], ["Si", 0.625, 0.625, 0.2826], ["Si", 0.875, 0.875, 0.2826], ["Si", 0.0, 0.0, 0.2422], ["Si", 0.25, 0.25, 0.2422], ["Si", 0.0, 0.5, 0.2422], ["Si", 0.25, 0.75, 0.2422], ["Si", 0.5, 0.0, 0.2422], ["Si", 0.75, 0.25, 0.2422], ["Si", 0.5, 0.5, 0.2422], ["Si", 0.75, 0.75, 0.2422], ["Si", 0.125, 0.375, 0.2019], ["Si", 0.375, 0.125, 0.2019], ["Si", 0.125, 0.875, 0.2019], ["Si", 0.375, 0.625, 0.2019], ["Si", 0.625, 0.375, 0.2019], ["Si", 0.875, 0.125, 0.2019], ["Si", 0.625, 0.875, 0.2019], ["Si", 0.875, 0.625, 0.2019], ["Si", 0.0, 0.25, 0.1615], ["Si", 0.25, 0.0, 0.1615], ["Si", 0.0, 0.75, 0.1615], ["Si", 0.25, 0.5, 0.1615], ["Si", 0.5, 0.25, 0.1615], ["Si", 0.75, 0.0, 0.1615], ["Si", 0.5, 0.75, 0.1615], ["Si", 0.75, 0.5, 0.1615], ["Si", 0.125, 0.125, 0.1211], ["Si", 0.375, 0.375, 0.1211], ["Si", 0.125, 0.625, 0.1211], ["Si", 0.375, 0.875, 0.1211], ["Si", 0.625, 0.125, 0.1211], ["Si", 0.875, 0.375, 0.1211], ["Si", 0.625, 0.625, 0.1211], ["Si", 0.875, 0.875, 0.1211], ["Si", 0.9998, 0.9979, 0.0808], ["Si", 0.2496, 0.2514, 0.0801], ["Si", 0.0002, 0.5008, 0.0803], ["Si", 0.2523, 0.7451, 0.082], ["Si", 0.5001, 0.9997, 0.0817], ["Si", 0.7451, 0.2521, 0.0817], ["Si", 0.4985, 0.5004, 0.0787], ["Si", 0.7495, 0.7488, 0.0791], ["Si", 0.1273, 0.3778, 0.0394], ["Si", 0.3733, 0.1212, 0.0415], ["Si", 0.1228, 0.8634, 0.0429], ["Si", 0.3717, 0.6262, 0.0384], ["Si", 0.6168, 0.367, 0.0385], ["Si", 0.8696, 0.1243, 0.0433], ["Si", 0.6189, 0.8736, 0.0403], ["Si", 0.8723, 0.6205, 0.0382], ["Si", 0.9785, 0.2649, 0.0047], ["Si", 0.2638, 0.9731, 0.0057], ["Si", 0.0211, 0.725, 0.9997], ["Si", 0.2295, 0.5209, 0.9963], ["Si", 0.5092, 0.2191, 0.9973], ["Si", 0.7237, 0.022, 0.0038], ["Si", 0.4734, 0.7758, 0.9987], ["Si", 0.7709, 0.4644, 0.0015], ["O", 0.455, 0.2504, 0.9542], ["B", 0.0078, 0.4274, 0.5396], ["B", 0.8078, 0.0131, 0.7906], ["B", 0.1751, 0.6968, 0.7076], ["B", 0.8895, 0.8424, 0.5365], ["O", 0.0368, 0.1962, 0.9663], ["O", 0.5083, 0.4054, 0.5517], ["O", 0.7039, 0.9568, 0.806], ["O", 0.0192, 0.0971, 0.6154], ["B", 0.8965, 0.1084, 0.6224], ["O", 0.5534, 0.116, 0.8201], ["O", 0.0745, 0.8053, 0.8996], ["B", 0.8998, 0.8742, 0.4609], ["B", 0.7802, 0.0168, 0.565], ["O", 0.7019, 0.2092, 0.4448], ["O", 0.3662, 0.8779, 0.9872], ["B", 0.5663, 0.4665, 0.5814], ["O", 0.4267, 0.0617, 0.6286], ["O", 0.8658, 0.3448, 0.4112], ["B", 0.3073, 0.0388, 0.8815], ["O", 0.0411, 0.187, 0.482], ["O", 0.9414, 0.9654, 0.9153], ["B", 0.333, 0.7096, 0.6587], ["O", 0.1801, 0.0357, 0.9712], ["B", 0.6457, 0.5879, 0.4562], ["B", 0.7591, 0.1908, 0.7418], ["O", 0.6971, 0.1598, 0.8714], ["B", 0.4128, 0.3375, 0.8623], ["Zn", 0.9578, 0.6341, 0.5934], ["O", 0.5804, 0.5515, 0.83], ["Zn", 0.4632, 0.6289, 0.9221], ["B", 0.6647, 0.5678, 0.8595], ["O", 0.1291, 0.296, 0.7831], ["O", 0.5002, 0.9342, 0.7861], ["O", 0.9295, 0.5168, 0.5499], ["O", 0.8104, 0.1023, 0.592], ["B", 0.4859, 0.0305, 0.5945], ["O", 0.3118, 0.0313, 0.8405], ["B", 0.8966, 0.603, 0.8506], ["B", 0.3154, 0.1042, 0.7181], ["O", 0.6081, 0.7494, 0.6273], ["B", 0.141, 0.4776, 0.7079], ["O", 0.5516, 0.053, 0.4374], ["O", 0.1298, 0.8662, 0.5122], ["B", 0.3544, 0.2284, 0.9273], ["B", 0.2097, 0.5431, 0.533], ["O", 0.3957, 0.0159, 0.7306], ["O", 0.236, 0.2323, 0.9452], ["Zn", 0.8906, 0.5815, 0.4953], ["O", 0.3811, 0.379, 0.4141], ["B", 0.1574, 0.8754, 0.8794], ["B", 0.8496, 0.0281, 0.9344], ["B", 0.2289, 0.2517, 0.7627], ["O", 0.8557, 0.8684, 0.498], ["O", 0.9603, 0.3095, 0.5314], ["O", 0.1738, 0.6619, 0.5355], ["B", 0.4053, 0.3686, 0.7906], ["O", 0.3509, 0.3463, 0.899], ["B", 0.0396, 0.3628, 0.7648], ["O", 0.1523, 0.4507, 0.901], ["O", 0.7737, 0.3162, 0.7411], ["O", 0.5129, 0.1115, 0.5647], ["O", 0.793, 0.1299, 0.7748], ["B", 0.3852, 0.4089, 0.5444], ["O", 0.9675, 0.7958, 0.9608], ["B", 0.5768, 0.3013, 0.6333], ["O", 0.388, 0.8828, 0.4153], ["Zn", 0.7805, 0.7984, 0.6404], ["O", 0.2217, 0.1446, 0.7425], ["B", 0.6097, 0.4662, 0.8012], ["O", 0.3718, 0.1241, 0.9012], ["B", 0.0977, 0.1547, 0.5905], ["B", 0.253, 0.9395, 0.8198], ["B", 0.5918, 0.1871, 0.851], ["O", 0.3282, 0.5899, 0.6472], ["O", 0.6222, 0.1229, 0.9895], ["O", 0.2754, 0.7557, 0.691], ["O", 0.8398, 0.8442, 0.4274], ["O", 0.5205, 0.4081, 0.7803], ["O", 0.7244, 0.5706, 0.4853], ["O", 0.8574, 0.1315, 0.6596], ["O", 0.1876, 0.5824, 0.7246], ["O", 0.9768, 0.4726, 0.4573], ["O", 0.0885, 0.138, 0.5495], ["B", 0.5878, 0.0037, 0.8042], ["O", 0.3321, 0.5145, 0.5302], ["B", 0.0519, 0.4833, 0.8877], ["O", 0.121, 0.6213, 0.9848], ["O", 0.6291, 0.5283, 0.8968], ["O", 0.089, 0.6179, 0.4139], ["O", 0.039, 0.6914, 0.4798], ["O", 0.2838, 0.9142, 0.782], ["O", 0.942, 0.5061, 0.8764], ["B", 0.5918, 0.1045, 0.5331], ["O", 0.7867, 0.9683, 0.9635], ["O", 0.3942, 0.7936, 0.635], ["O", 0.7118, 0.5049, 0.9589], ["B", 0.4059, 0.164, 0.6509], ["O", 0.0647, 0.7535, 0.7061], ["O", 0.1609, 0.8704, 0.8384], ["O", 0.1847, 0.2291, 0.6059], ["O", 0.7322, 0.4419, 0.7974], ["O", 0.0985, 0.1222, 0.4164], ["O", 0.7817, 0.6535, 0.6054], ["O", 0.7341, 0.3399, 0.9119], ["O", 0.933, 0.385, 0.7851], ["O", 0.2381, 0.239, 0.4512], ["O", 0.0572, 0.4059, 0.7271], ["Zn", 0.9625, 0.8168, 0.8104], ["O", 0.223, 0.7475, 0.447], ["B", 0.5012, 0.8173, 0.6181], ["O", 0.1751, 0.4408, 0.6706], ["O", 0.9044, 0.8432, 0.671], ["B", 0.6063, 0.1402, 0.4601], ["B", 0.2553, 0.3204, 0.5895], ["B", 0.3934, 0.9573, 0.7664], ["B", 0.7416, 0.1665, 0.6713], ["B", 0.1545, 0.1544, 0.9604], ["O", 0.5225, 0.9099, 0.5912], ["O", 0.9192, 0.9629, 0.7919], ["B", 0.695, 0.4525, 0.9229], ["O", 0.9738, 0.7536, 0.5445], ["O", 0.7008, 0.0408, 0.535], ["O", 0.2359, 0.9499, 0.8999], ["O", 0.8261, 0.1488, 0.9261], ["O", 0.5649, 0.159, 0.4979], ["B", 0.1234, 0.9429, 0.4821], ["O", 0.0334, 0.685, 0.6399], ["O", 0.0129, 0.9349, 0.4528], ["O", 0.5348, 0.7229, 0.9592], ["O", 0.1299, 0.4429, 0.533], ["Zn", 0.925, 0.3079, 0.4636], ["B", 0.1166, 0.6802, 0.4472], ["O", 0.667, 0.2235, 0.645], ["O", 0.3393, 0.5668, 0.8936], ["O", 0.5282, 0.2894, 0.8625], ["O", 0.6098, 0.4073, 0.6143], ["O", 0.3293, 0.1598, 0.6825], ["B", 0.2887, 0.4686, 0.9132], ["O", 0.7737, 0.6259, 0.8537], ["O", 0.3177, 0.3055, 0.5549], ["B", 0.9989, 0.7604, 0.6703], ["O", 0.6482, 0.6889, 0.4304], ["B", 0.0863, 0.7425, 0.5185], ["O", 0.5839, 0.5908, 0.5788], ["B", 0.152, 0.1441, 0.4556], ["B", 0.9943, 0.8559, 0.9266], ["B", 0.0376, 0.2104, 0.5222], ["O", 0.7076, 0.1371, 0.7091], ["B", 0.7492, 0.2173, 0.9034], ["O", 0.8793, 0.3671, 0.9893], ["B", 0.2543, 0.4888, 0.6435], ["O", 0.8358, 0.9022, 0.5674], ["O", 0.9767, 0.6625, 0.829], ["B", 0.66, 0.656, 0.6023], ["O", 0.2649, 0.4327, 0.6073], ["O", 0.3386, 0.3151, 0.7614], ["B", 0.8135, 0.3795, 0.7738], ["O", 0.2949, 0.4731, 0.9563], ["O", 0.551, 0.5069, 0.4474], ["O", 0.1986, 0.0349, 0.4739], ["O", 0.4557, 0.2759, 0.6404], ["O", 0.3574, 0.375, 0.8286]]}, "structure_after_r2scan": {"lattice_angstrom": [[10.88, 0.0, 0.0], [0.0, 10.88, 0.0], [0.0, 0.0, 33.684]], "sites_fractional": [["Si", 0.0221, 0.0101, 0.4004], ["Si", 0.2782, 0.2817, 0.4046], ["Si", 0.9958, 0.504, 0.4065], ["Si", 0.286, 0.7821, 0.4029], ["Si", 0.4849, 0.9886, 0.4001], ["Si", 0.7521, 0.2534, 0.3985], ["Si", 0.4911, 0.4797, 0.4038], ["Si", 0.7444, 0.758, 0.4006], ["Si", 0.1229, 0.3776, 0.3662], ["Si", 0.3717, 0.1311, 0.3637], ["Si", 0.1343, 0.8721, 0.3623], ["Si", 0.3809, 0.626, 0.3661], ["Si", 0.6209, 0.3728, 0.3606], ["Si", 0.8686, 0.1109, 0.3629], ["Si", 0.6233, 0.8798, 0.3606], ["Si", 0.8671, 0.6203, 0.3646], ["Si", 0.0002, 0.2474, 0.3249], ["Si", 0.2511, 0.0041, 0.3223], ["Si", 0.9978, 0.7472, 0.3243], ["Si", 0.2495, 0.5023, 0.3247], ["Si", 0.4975, 0.2473, 0.3217], ["Si", 0.7484, 0.9971, 0.3206], ["Si", 0.4996, 0.7478, 0.3228], ["Si", 0.748, 0.499, 0.3222], ["Si", 0.125, 0.125, 0.2826], ["Si", 0.375, 0.375, 0.2826], ["Si", 0.125, 0.625, 0.2826], ["Si", 0.375, 0.875, 0.2826], ["Si", 0.625, 0.125, 0.2826], ["Si", 0.875, 0.375, 0.2826], ["Si", 0.625, 0.625, 0.2826], ["Si", 0.875, 0.875, 0.2826], ["Si", 0.0, 0.0, 0.2422], ["Si", 0.25, 0.25, 0.2422], ["Si", 0.0, 0.5, 0.2422], ["Si", 0.25, 0.75, 0.2422], ["Si", 0.5, 0.0, 0.2422], ["Si", 0.75, 0.25, 0.2422], ["Si", 0.5, 0.5, 0.2422], ["Si", 0.75, 0.75, 0.2422], ["Si", 0.125, 0.375, 0.2019], ["Si", 0.375, 0.125, 0.2019], ["Si", 0.125, 0.875, 0.2019], ["Si", 0.375, 0.625, 0.2019], ["Si", 0.625, 0.375, 0.2019], ["Si", 0.875, 0.125, 0.2019], ["Si", 0.625, 0.875, 0.2019], ["Si", 0.875, 0.625, 0.2019], ["Si", 0.0, 0.25, 0.1615], ["Si", 0.25, 0.0, 0.1615], ["Si", 0.0, 0.75, 0.1615], ["Si", 0.25, 0.5, 0.1615], ["Si", 0.5, 0.25, 0.1615], ["Si", 0.75, 0.0, 0.1615], ["Si", 0.5, 0.75, 0.1615], ["Si", 0.75, 0.5, 0.1615], ["Si", 0.125, 0.125, 0.1211], ["Si", 0.375, 0.375, 0.1211], ["Si", 0.125, 0.625, 0.1211], ["Si", 0.375, 0.875, 0.1211], ["Si", 0.625, 0.125, 0.1211], ["Si", 0.875, 0.375, 0.1211], ["Si", 0.625, 0.625, 0.1211], ["Si", 0.875, 0.875, 0.1211], ["Si", 0.0002, 0.9984, 0.0809], ["Si", 0.2504, 0.2518, 0.0804], ["Si", 0.0007, 0.5021, 0.0801], ["Si", 0.2521, 0.7461, 0.082], ["Si", 0.5008, 0.0007, 0.082], ["Si", 0.7481, 0.2505, 0.0818], ["Si", 0.4995, 0.5008, 0.0793], ["Si", 0.7509, 0.7491, 0.0795], ["Si", 0.1313, 0.381, 0.0396], ["Si", 0.3766, 0.1248, 0.0417], ["Si", 0.1256, 0.8683, 0.0427], ["Si", 0.3763, 0.6295, 0.0388], ["Si", 0.6219, 0.3699, 0.0398], ["Si", 0.8751, 0.1268, 0.0423], ["Si", 0.6251, 0.8786, 0.041], ["Si", 0.8751, 0.6251, 0.0375], ["Si", 0.9847, 0.2693, 0.0044], ["Si", 0.2683, 0.9771, 0.0057], ["Si", 0.0266, 0.7298, 0.9997], ["Si", 0.2333, 0.5265, 0.9976], ["Si", 0.5173, 0.2243, 0.9995], ["Si", 0.728, 0.0263, 0.0034], ["Si", 0.479, 0.7824, 0.0009], ["Si", 0.775, 0.466, 0.0023], ["O", 0.4631, 0.2713, 0.9577], ["B", 0.0172, 0.4308, 0.5383], ["B", 0.8257, 0.0582, 0.7962], ["B", 0.1688, 0.7428, 0.7034], ["B", 0.8846, 0.8482, 0.5343], ["O", 0.0479, 0.2068, 0.9655], ["O", 0.5086, 0.4062, 0.5546], ["O", 0.7138, 0.999, 0.8004], ["O", 0.0092, 0.1031, 0.6137], ["B", 0.8906, 0.1131, 0.6258], ["O", 0.5673, 0.16, 0.8162], ["O", 0.1056, 0.8296, 0.9027], ["B", 0.9014, 0.8779, 0.4594], ["B", 0.7721, 0.0233, 0.5669], ["O", 0.6936, 0.2097, 0.4418], ["O", 0.37, 0.8807, 0.9875], ["B", 0.5758, 0.4573, 0.584], ["O", 0.4117, 0.0857, 0.6252], ["O", 0.8641, 0.3451, 0.4099], ["B", 0.3388, 0.0591, 0.8829], ["O", 0.0536, 0.1905, 0.4842], ["O", 0.952, 0.9729, 0.9154], ["B", 0.3312, 0.7423, 0.6561], ["O", 0.1869, 0.0423, 0.9709], ["B", 0.6479, 0.5917, 0.4562], ["B", 0.7853, 0.2311, 0.7485], ["O", 0.7097, 0.18, 0.8693], ["B", 0.4278, 0.3611, 0.8642], ["Zn", 0.9604, 0.6367, 0.5905], ["O", 0.5965, 0.5994, 0.8324], ["Zn", 0.4655, 0.6491, 0.9254], ["B", 0.6903, 0.6035, 0.8603], ["O", 0.1404, 0.3457, 0.7857], ["O", 0.5082, 0.9836, 0.7808], ["O", 0.937, 0.5198, 0.548], ["O", 0.7932, 0.0879, 0.6003], ["B", 0.4852, 0.0551, 0.5939], ["O", 0.3348, 0.0607, 0.8417], ["B", 0.917, 0.6442, 0.8534], ["B", 0.3095, 0.1531, 0.7153], ["O", 0.6173, 0.7678, 0.6231], ["B", 0.1336, 0.5242, 0.7093], ["O", 0.5456, 0.0487, 0.4398], ["O", 0.128, 0.8711, 0.5111], ["B", 0.371, 0.2421, 0.9293], ["B", 0.2134, 0.553, 0.5326], ["O", 0.3916, 0.0678, 0.7288], ["O", 0.2485, 0.2362, 0.9436], ["Zn", 0.8915, 0.5729, 0.4923], ["O", 0.3839, 0.3822, 0.4148], ["B", 0.1862, 0.8995, 0.8818], ["B", 0.8569, 0.0331, 0.9342], ["B", 0.2361, 0.3016, 0.7632], ["O", 0.8542, 0.8789, 0.4965], ["O", 0.9773, 0.3106, 0.536], ["O", 0.1724, 0.6701, 0.5361], ["B", 0.4161, 0.4078, 0.7925], ["O", 0.3638, 0.3616, 0.9003], ["B", 0.0472, 0.4106, 0.769], ["O", 0.1636, 0.4655, 0.8993], ["O", 0.7919, 0.3565, 0.7454], ["O", 0.5149, 0.1341, 0.5642], ["O", 0.8236, 0.1793, 0.7828], ["B", 0.3849, 0.4199, 0.5488], ["O", 0.9793, 0.8001, 0.9594], ["B", 0.5875, 0.2998, 0.634], ["O", 0.3894, 0.8832, 0.4153], ["Zn", 0.8005, 0.822, 0.6218], ["O", 0.2208, 0.2009, 0.7402], ["B", 0.6172, 0.5095, 0.8049], ["O", 0.4039, 0.1427, 0.9027], ["B", 0.0893, 0.1679, 0.5912], ["B", 0.2688, 0.9759, 0.8207], ["B", 0.6078, 0.2195, 0.8496], ["O", 0.3143, 0.6249, 0.6436], ["O", 0.6244, 0.1242, 0.9884], ["O", 0.2744, 0.7935, 0.6878], ["O", 0.8432, 0.8448, 0.4263], ["O", 0.5266, 0.4584, 0.7827], ["O", 0.7243, 0.5777, 0.4865], ["O", 0.8631, 0.1592, 0.662], ["O", 0.1743, 0.6337, 0.724], ["O", 0.985, 0.4706, 0.4549], ["O", 0.1012, 0.1381, 0.5512], ["B", 0.599, 0.0488, 0.7991], ["O", 0.3373, 0.5258, 0.5332], ["B", 0.0647, 0.5099, 0.8887], ["O", 0.125, 0.6252, 0.9847], ["O", 0.6679, 0.5445, 0.8948], ["O", 0.091, 0.6257, 0.4135], ["O", 0.0381, 0.694, 0.4795], ["O", 0.2904, 0.9612, 0.7815], ["O", 0.9561, 0.5457, 0.8795], ["B", 0.5937, 0.1236, 0.5325], ["O", 0.7928, 0.9732, 0.9629], ["O", 0.4062, 0.8185, 0.6345], ["O", 0.714, 0.5052, 0.9597], ["B", 0.3983, 0.1904, 0.6471], ["O", 0.061, 0.8016, 0.6982], ["O", 0.1794, 0.9051, 0.8402], ["O", 0.153, 0.2629, 0.6074], ["O", 0.738, 0.4729, 0.8027], ["O", 0.0884, 0.1322, 0.4181], ["O", 0.7807, 0.654, 0.6015], ["O", 0.7626, 0.3526, 0.9104], ["O", 0.9432, 0.4341, 0.7906], ["O", 0.2459, 0.2368, 0.4499], ["O", 0.0578, 0.4514, 0.731], ["Zn", 0.9863, 0.8606, 0.8186], ["O", 0.2235, 0.7533, 0.4472], ["B", 0.5128, 0.8396, 0.617], ["O", 0.1655, 0.4819, 0.6725], ["O", 0.9072, 0.8825, 0.6574], ["B", 0.6014, 0.143, 0.4589], ["B", 0.2325, 0.3482, 0.5921], ["B", 0.3969, 0.0069, 0.7641], ["B", 0.7506, 0.1835, 0.6782], ["B", 0.1648, 0.1618, 0.9597], ["O", 0.5346, 0.9387, 0.5928], ["O", 0.9344, 0.0076, 0.804], ["B", 0.7177, 0.4633, 0.9219], ["O", 0.9704, 0.763, 0.5436], ["O", 0.7057, 0.065, 0.536], ["O", 0.2747, 0.9646, 0.9009], ["O", 0.8325, 0.1527, 0.925], ["O", 0.5635, 0.1697, 0.4969], ["B", 0.1246, 0.9435, 0.4798], ["O", 0.0293, 0.7053, 0.6359], ["O", 0.0147, 0.9378, 0.4516], ["O", 0.5472, 0.7339, 0.9613], ["O", 0.137, 0.4518, 0.5284], ["Zn", 0.9579, 0.2973, 0.4535], ["B", 0.1174, 0.6863, 0.4472], ["O", 0.6515, 0.2181, 0.6564], ["O", 0.3535, 0.5795, 0.8948], ["O", 0.5458, 0.3193, 0.8639], ["O", 0.6418, 0.3858, 0.6105], ["O", 0.3174, 0.1958, 0.6777], ["B", 0.3006, 0.4809, 0.9144], ["O", 0.7947, 0.6699, 0.8532], ["O", 0.3122, 0.3235, 0.5623], ["B", 0.9975, 0.7968, 0.662], ["O", 0.6501, 0.6941, 0.4312], ["B", 0.0842, 0.7483, 0.5178], ["O", 0.5738, 0.5817, 0.5891], ["B", 0.1593, 0.144, 0.455], ["B", 0.0123, 0.8681, 0.9275], ["B", 0.0508, 0.2136, 0.5242], ["O", 0.7374, 0.165, 0.718], ["B", 0.766, 0.23, 0.9022], ["O", 0.8835, 0.3697, 0.9892], ["B", 0.2359, 0.5268, 0.6426], ["O", 0.823, 0.9047, 0.5653], ["O", 0.0025, 0.7028, 0.8333], ["B", 0.6586, 0.6587, 0.604], ["O", 0.2356, 0.4653, 0.6072], ["O", 0.3485, 0.3595, 0.7624], ["B", 0.8244, 0.4205, 0.7789], ["O", 0.2991, 0.4833, 0.9568], ["O", 0.5571, 0.508, 0.4464], ["O", 0.2041, 0.0318, 0.4708], ["O", 0.4617, 0.2953, 0.637], ["O", 0.3714, 0.3993, 0.8306]]}, "definitions": "The barrier for holes is the channel's valence edge less the insulator's, and that for electrons is the insulator's conduction edge less the channel's. By our own rule, the glass's valence edge passes over one filled level for every 20 anions, which in oxides usually puts it 0.2 to 0.7 eV under the highest, and with nitrogen can put it further. Its conduction edge passes over up to as many empty levels that are spread over fewer than ten atoms.", "run_times": ["r²SCAN and HSE06 on the channel's crystal in our DFT code (8 atoms): 26 s on 16 vCPUs (Intel Xeon).", "melt, quench and vibrations of the glass with PET-MAD, 6 runs (130 atoms): 3,396 to 3,554 s each on 4 vCPUs (AMD EPYC).", "r²SCAN relaxation of the glass in our DFT code, 6 runs (130 atoms): 286 to 789 s each on 16 vCPUs (AMD EPYC).", "levels of the glass in our DFT code, once with HSE06 and twice with dielectric-dependent PBE0, 6 runs (130 atoms): 367 to 779 s each on 16 vCPUs (AMD EPYC, Intel Xeon).", "melt and quench of the insulator on the channel with PET-MAD, 10 runs (251 atoms): 706 to 3,174 s each on 16 vCPUs (AMD EPYC, Intel Xeon).", "r²SCAN relaxation of the stack in our DFT code, 10 runs (251 atoms): 131 to 275 s each on 16 vCPUs (AMD EPYC, Intel Xeon)."]}